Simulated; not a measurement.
{"kind": "the pinning of a ferroelectric domain wall by a point defect", "material": "HfO₂", "phase": "the polar orthorhombic phase (Pca2₁), with its long axis a, its polar and spacer layers of oxygen stacked along b, and its polar axis c. Its non-polar parent is taken as the cubic fluorite", "condition": "on its own relaxed lattice", "wall": "head-to-tail 90° wall on (011), a twin that exchanges b and c, by the operation (a,c,b)", "domains": "B is A under the operation (a,c,b) about a cation's site of the cubic fluorite. The tetragonal pattern is the oxygen columns' alternating shift along a.", "route": "As the wall moves, each oxygen stays within its own tetrahedron of cations.", "defect": "Gd in place of Hf, with a charge of −1", "site": "at (0, 0, 0) of the non-polar parent's cell", "method": "Plane-wave PAW DFT at 0 K, with no applied field and no zero-point energy, in our DFT code, whose builds are named with the runs below. The main method is r²SCAN+rVV10, on whose forces the structures were relaxed. The periodic cell has 264 sites and two walls, and is 39 Å long. Its vectors are held at the clean cell's, midway through a step. The defect repeats every 8.8 Å along the wall, one to 74 Å², and every energy is for that area. A uniform background balances its charge, with no correction. Its images make a charged sheet, whose field can attract a wall that is more polarisable than a domain. One wall was put at 4 places, 3.6 Å apart. At each, the defect began on its own site, wherever the switching had carried that, and its diffusion wasn't searched. Deep in a domain the defect lies 11.8 Å or more from either wall. Each time DFT relaxed it, the learned potential PET-MAD then relaxed 11 shaken copies, and DFT tried the lowest other forms that it found, and those from the wall's other places, if any. PET-MAD also relaxed up to 10 starts each time with one nearby oxygen moved by about 1 Å. DFT tried up to three low forms from those, and any like forms from the other places, short of a hop, which lowered none of the structures. A wall's stated distance leaves out any slide or lean of under a fifth of a step. At its lowest place, the host's moves and any empty site count from a clean cell whose wall lies only about there, which can shift them by 0.1 Å or more. A climbing elastic band joins each place to the next. It began on the clean wall's path, and on another too where PET-MAD found a lower one from other orders of the moving rows. The values in r²SCAN, PBEsol, LDA and HSE06 are single points on the main method's structures, stretched to each one's own lattice, which tend to agree better than separate relaxations would. Our DFT code's energies are on a shifted 2×2×1 k-mesh, at a cutoff of 540 eV (510 in HSE06). Its search for lower electronic states was on for each of those points, which were closed shells, without spin. Gd's 4f shell is held in the core, as in a 3+ ion.", "numerical_checks": "For 55 cases in AlN, GaN and ZnO, a cell of 1.5 or 2 times the area, with longer columns, changed 54 bindings by 0.012 eV on average (7% of their mean size, and 0.15 eV at most, though some under 0.04 eV rose by half or more), and one by 0.22 eV, or 46% (GaN's N vacancy with a charge of +3, which took another form in the wider cell). But the barrier through the defect, less the clean wall's, fell in 46 of the 47 that have one, on average by about 100% of its mean size, and in nine enough to change its sign. For three defects in PbTiO₃, at 2.25 times the area, those two changes were 27% and 87%. For six at HfO₂'s Pbca wall, at twice the area, they were 7% and 104%, and for a charged vacancy the second changed sign. At another of HfO₂'s (010) walls three bindings fell by 8 to 38%, most for a charged vacancy that had held the wall partway through a step. So barriers, and such bindings, hold only for the cell that is named. Other walls of fluorites, and the niobates, hadn't been compared so. In 16 cases VASP's bindings on the same structures differed by 4% on average. Three times as many shaken copies changed none of 15 defects in AlN, HfO₂ and PbTiO₃ by over 1 meV, but shakes can miss a lower form altogether. Only fluorites can have had such starts, and the method says if they did. ", "series": ["The head-to-tail 90° wall on (011), a twin that exchanges b and c, by the operation (a,c,b), moving so that each oxygen stays within its own tetrahedron of cations, in HfO₂, on its own relaxed lattice, with a defect at (0, 0, 0) of the non-polar parent's cell, in a supercell of 264 sites, changing the defect", "The head-to-tail 90° wall on (011), a twin that exchanges b and c, by the operation (a,c,b), moving so that each oxygen stays within its own tetrahedron of cations, with Gd in place of a cation, with a charge of −1, at (0, 0, 0) of the non-polar parent's cell, in a supercell of 264 sites, changing the crystal"], "lab_check": "No measured wall energy, barrier or binding energy was found for HfO₂ or ZrO₂, so these values are unchecked. Of the first twelve 180° walls calculated in Hf₀.₅Zr₀.₅O₂, the main method's lowest is the one that is locally Pbca, which is the one that has been imaged (PMC8814215). That is a weak test, since earlier calculations agree. A preprint's line scans find more La at two of HfO₂'s walls than in the domains (arXiv:2603.15041), and our mark, set beforehand, was that La paired with a vacancy binds by over 0.05 eV at more than half of the walls. It does so at four of the six that were calculated, one of them by only 0.07 eV, and the other two give no binding, since the vacancy hops. That too is weak, as it tests only a sign, and our rule for telling a hop was settled after those runs.", "doubts": ["Some of these results are doubtful; see the notes after them."], "frame": "The wall lies in the xy plane, with the domain A above it and B below, and a step moves it upwards, so that B grows. From the non-polar parent, A's cations are shifted against its anions towards +x, and B's towards −x, and at a 90° wall both towards +z as well. A row is a line of atoms along x.", "meanings": "The binding energy is how far the lowest of the wall's places lies below the defect deep in the domain that it prefers. It's about zero or negative for a defect that repels the wall. The highest climb is the largest rise from any place to a later one as the wall passes, where steps beyond those calculated are taken to have the clean barrier.", "binding_energy_eV": {"r²SCAN+rVV10": 0.049, "r²SCAN": 0.038, "PBEsol": 0.037, "LDA": 0.048, "HSE06": 0.039}, "energy_deep_in_B_less_that_deep_in_A_eV": {"r²SCAN+rVV10": 0.0, "r²SCAN": 0.0, "PBEsol": 0.001, "LDA": 0.001, "HSE06": 0.0}, "clean_wall's_barrier_eV": {"r²SCAN+rVV10": 0.069, "r²SCAN": 0.064, "PBEsol": 0.079, "LDA": 0.088, "HSE06": 0.06}, "highest_climb_to_pass_the_defect_upwards_and_downwards_eV": {"r²SCAN+rVV10": [0.279, 0.328], "r²SCAN": [0.251, 0.289], "PBEsol": [0.262, 0.299], "LDA": [0.291, 0.339], "HSE06": [0.239, 0.278]}, "agreement": "The methods agree on the sign of the defect's binding energy to the wall, and span 24% of the largest value. The methods agree on the sign of the highest climb to pass the defect, in the harder direction, less the clean wall's barrier, and span 16% of the largest value.", "as_the_wall_passes": {"states": ["defect deep in A", "wall 6.0 Å below the defect", "top of band 1", "wall 1.4 Å below the defect", "top of band 2", "wall 2.2 Å above the defect", "top of band 3", "wall 4.7 Å above the defect", "defect deep in B"], "energies_eV": {"r²SCAN+rVV10": [0.0, 0.091, 0.279, 0.193, 0.2, -0.042, -0.019, -0.049, 0.0], "r²SCAN": [0.0, 0.077, 0.251, 0.193, 0.2, -0.029, -0.022, -0.039, 0.0], "PBEsol": [0.0, 0.071, 0.262, 0.178, 0.189, -0.027, -0.005, -0.037, 0.001], "LDA": [0.0, 0.082, 0.291, 0.163, 0.171, -0.048, -0.002, -0.048, 0.001], "HSE06": [0.0, 0.075, 0.239, 0.184, 0.192, -0.031, -0.032, -0.039, 0.0]}}, "in_r²SCAN+rVV10": {"clean_wall_energy_mJ_per_m2": 348, "single_domain": {"lattice_Å": {"a": 5.231, "b": 5.018, "c": 5.043}, "change_of_polarisation_as_the_wall_passes_by_Berry_phases_µC_per_cm2": 76.6}, "deep_in_A": {"Gd in place of Hf": {"distances_to_the_nearest_counter_ions_Å": [2.16, 2.24, 2.29, 2.32, 2.33, 2.35, 2.37, 3.16], "Bader_charge": 2.2}, "furthest_move_of_a_host_atom": "O, by 0.19 Å"}, "deep_in_B": {"Gd in place of Hf": {"distances_to_the_nearest_counter_ions_Å": [2.16, 2.24, 2.29, 2.32, 2.33, 2.35, 2.37, 3.16], "Bader_charge": 2.2}, "furthest_move_of_a_host_atom": "O, by 0.20 Å"}, "at_the_lowest_of_the_wall's_places": {"Gd in place of Hf": {"distances_to_the_nearest_counter_ions_Å": [2.16, 2.24, 2.3, 2.32, 2.32, 2.36, 2.36, 3.12], "Bader_charge": 2.2}, "furthest_move_of_a_host_atom": "O, by 0.19 Å"}}, "from_the_last_filled_level_to_the_first_empty_one_on_the_k-mesh_deep_in_A_deep_in_B_and_at_the_lowest_place_eV": {"about": "The charged sheet bends the bands across this cell, which can narrow these by 1 eV or more, and in a squat cell its images can widen them. So they're neither the crystal's gap nor a lone defect's level.", "r²SCAN+rVV10": [4.77, 4.76, 4.79], "HSE06": [5.88, 5.86, 5.89], "with_the_walls_and_no_defect": {"r²SCAN+rVV10": 4.98, "HSE06": 6.11}}, "structure_in_r²SCAN+rVV10": {"about": "The atoms within 3.9 Å of the defect at the lowest of the wall's places, in Å from it.", "atoms": ["Gd 0.000 0.000 0.000", "O -1.860 -0.868 -0.685", "O 1.736 -1.409 -0.153", "O -1.286 1.905 -0.164", "O 0.114 1.152 2.010", "O 0.718 0.638 -2.114", "O -0.044 -1.606 1.728", "O 1.940 1.341 0.103", "O 0.090 -1.967 -2.415", "Hf 1.795 2.362 -1.763", "Hf 3.458 -0.241 -0.092", "Hf -1.749 2.396 1.821", "Hf -0.107 -0.269 3.512", "O -3.093 0.672 1.612", "Hf 1.669 2.634 1.720", "Hf 1.728 -2.623 1.728", "O -1.171 -3.388 -0.181", "Hf -0.099 -0.263 -3.687", "Hf -1.921 -2.538 -1.888", "Hf -3.708 -0.266 -0.086", "Hf -1.760 -2.834 1.801", "Hf -1.897 2.703 -1.883", "Hf 1.797 -2.868 -1.737", "O 1.899 -0.947 3.258"]}, "notes_on_the_results": {"doubts": ["The potential steps by 0.10 V at the wall, and the periodic cell distorts that, which can move this charged defect's energies by about 0.05 eV.", "From 1 of its places all or part of the flat wall leant or moved, as it relaxed or in the search for lower forms."]}, "run_times": ["r²SCAN+rVV10 relaxation of the unit cell in our DFT code, with starts or steps proposed by the learned potential PET-MAD, and its Berry phases (12 atoms): 73 s on 8 vCPUs (AMD EPYC).", "r²SCAN+rVV10 relaxations and elastic bands of a clean wall in our DFT code, with starts or steps proposed by the learned potential PET-MAD (132 atoms): 3,622 s on 8 vCPUs (AMD EPYC).", "r²SCAN+rVV10 single points in our DFT code, with a search for lower electronic states (132 atoms): 1,053 s on 8 vCPUs (AMD EPYC).", "r²SCAN+rVV10 relaxations and elastic bands of the clean wall in the defect's cell, in our DFT code, with starts or steps proposed by the learned potential PET-MAD (264 atoms): 4,125 s on 32 vCPUs (AMD EPYC).", "r²SCAN+rVV10 relaxations of the defect with the wall at one place, in our DFT code, with starts or steps proposed by the learned potential PET-MAD, 6 runs (264 atoms): 483 to 2,865 s each on 16 vCPUs (AMD EPYC, Intel Xeon).", "r²SCAN+rVV10 relaxations in our DFT code, where the defect's forms at the wall's places differed, from each other's (264 atoms): 2,533 s on 16 vCPUs (AMD EPYC).", "a search by the learned potential PET-MAD for forms of the defect with one anion moved far, and r²SCAN+rVV10 relaxations in our DFT code of any low ones, 6 runs: 126 to 151 s each on 16 vCPUs (AMD EPYC, Intel Xeon, Intel Xeon 6975P-C).", "r²SCAN+rVV10 elastic bands of one step of the wall, in our DFT code, with starts or steps proposed by the learned potential PET-MAD, 3 runs (264 atoms): 4,690 to 7,852 s each on 16 vCPUs (Intel Xeon).", "r²SCAN+rVV10 single points in our DFT code, with a search for lower electronic states, 2 runs (264 atoms): 2,126 to 17,922 s each on 16 vCPUs (AMD EPYC, Intel Xeon).", "r²SCAN relaxation of the unit cell in our DFT code, with starts or steps proposed by the learned potential PET-MAD, and its Berry phases (12 atoms): 61 s on 8 vCPUs (AMD EPYC).", "r²SCAN single points in our DFT code, with a search for lower electronic states, 2 runs (264 atoms): 1,973 to 7,473 s each on 16 vCPUs (AMD EPYC, Intel Xeon 6975P-C).", "PBEsol relaxation of the unit cell in our DFT code, with starts or steps proposed by the learned potential PET-MAD, and its Berry phases (12 atoms): 63 s on 8 vCPUs (AMD EPYC).", "PBEsol single points in our DFT code, with a search for lower electronic states, 2 runs (264 atoms): 509 to 4,402 s each on 16 vCPUs (AMD EPYC).", "LDA relaxation of the unit cell in our DFT code, with starts or steps proposed by the learned potential PET-MAD, and its Berry phases (12 atoms): 55 s on 8 vCPUs (AMD EPYC).", "LDA single points in our DFT code, with a search for lower electronic states, 2 runs (264 atoms): 508 to 9,629 s each on 16 vCPUs (AMD EPYC, Intel Xeon).", "HSE06 relaxation of the unit cell in our DFT code, with starts or steps proposed by the learned potential PET-MAD (12 atoms): 63 s on 8 vCPUs (AMD EPYC).", "HSE06 single points in our DFT code, with a search for lower electronic states, 2 runs (264 atoms): 263 to 480 s each on one H100."]}